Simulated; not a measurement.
{"formula": "Pt3CuAs8", "space_group": "R-3", "property": "Bader charges", "method": {"name": "r²SCAN, with Bader's analysis of the density", "program": "our DFT code", "known_error": "In our tests on over 100 crystals, our DFT code's and VASP's mean charges of an element differed by 0.01 e in the median, and by about 0.3 e at most, in perchlorates, where our DFT code's match a calculation with all the electrons."}, "notes": ["Sites are numbered by element in the order of the structure's list, and are given only where an element's atoms differ by 0.05 e or more.", "A Bader charge is not an oxidation state: in a salt it's usually smaller, and in an alloy it also counts how the atoms share the space.", "Our own script averages the atoms' charges, and gives any maximum of the density on a bond between two like atoms of a non-metal or metalloid to those atoms.", "Electrons between the atoms, as in an electride, count as an atom's unless the density has a maximum there.", "The values leave out spin–orbit coupling."], "structure": {"cell": {"a": 8.475, "c": 10.436}, "sites": [["Pt", "9d", 0.5, 0, 0.5], ["Cu", "3b", 0, 0, 0.5], ["As", "6c", 0, 0, 0.1155], ["As", "18f", 0.0111, 0.2542, 0.3733]], "relaxed_in": "r²SCAN", "starting_structure": "a calculated one, made by putting other elements into a structure from the Materials Project or the Crystallography Open Database and relaxing it with the learned potential PET-OMat"}, "values": {"mean_charges_e": {"Pt": -0.36, "Cu": 0.22, "As": 0.11}, "charges_of_unlike_sites_e": {"As1": 0.17, "As2": 0.09}, "mean_basin_volumes_Å3": {"Pt": 19.4, "Cu": 12.6, "As": 18.2}}, "ground_state": {"method": "r²SCAN", "program": "our DFT code", "energy_above_hull_meV_per_atom": 53, "magnetic_order": "none"}, "run_times": {"this_property": ["Our DFT code, r²SCAN single point with Bader charges (12 atoms, 432 k-points): 14 s on 16 vCPUs (AMD EPYC)."]}}